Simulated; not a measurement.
{"formula": "TiFeIrAl", "space_group": "F-43m", "property": "point defect", "of": {"defect": "B on Al's site"}, "method": {"name": "HSE06 supercell at one k-point, with the atoms held where r²SCAN left them after a search in PBEsol, and corrected for its size", "program": "VASP 6.6.1, with our DFT code for the band gap and the permittivities, and pydefect 0.10.1 for the correction"}, "notes": ["An electron that might trap itself beside it wasn't sought. Only the nearest neighbours are listed, so longer bonds may be left out.", "HSE06 may make the gap of a non-magnetic compound of Fe far too wide, as it does pyrite's by over 1 eV, so levels may lie nearer one edge or both than is given.", "The remaining notes are on the crystal's structure and ground state.", "In an intermetallic compound, boride, carbide or silicide of a transition metal, the gap in r²SCAN can be too wide as well as too narrow."], "structure": {"cell": {"a": 5.946}, "sites": [["Ti", "4a", 0, 0, 0], ["Fe", "4c", 0.25, 0.25, 0.25], ["Ir", "4d", 0.75, 0.75, 0.75], ["Al", "4b", 0.5, 0.5, 0.5]], "relaxed_in": "r²SCAN", "starting_structure": "a calculated one from the Open Quantum Materials Database"}, "values": {"host_band_gap_eV": 1.62, "stable_charges": [0], "transition_levels": []}, "ground_state": {"method": "r²SCAN", "program": "our DFT code", "energy_above_hull_meV_per_atom": 0, "magnetic_order": "none"}, "notes_on_the_results": {"notes": ["Charges from +2 to −2 were calculated, in a supercell of 64 atoms whose images lie 10.3 Å apart. There, at one mean-value k-point, away from Γ, VASP relaxed 14 defect structures with PBEsol, and then, with r²SCAN, the best at each charge that the defect held. A relaxation stops, often at its first step in the second functional, once it is predicted to gain under 4 meV more in the first or 8 meV in the second, and that gain is counted. One that runs out of steps may have up to 50 meV left. The size correction (after Kumagai and Oba) uses a static permittivity of 45.", "VASP then ran HSE06 on one of the defect's structures and on the perfect cell, with the atoms held. Those are the states that were stable in r²SCAN or might become so, and the hybrid hasn't tested any other charge. The valence-band top is the perfect cell's highest level, moved by r²SCAN's step from its k-point to the true top, and the gap of 1.6 eV is HSE06's by our DFT code. These values leave out spin–orbit coupling, which narrows the ground state's gap by 0.02 eV.", "The defect is neutral at every Fermi level, with no level found in the gap. No positive state was found to be stable in the gap. No negative state was found to be stable in the gap.", "Counting from the valence-band top, the study from r²SCAN's energies, in the same gap, has no level in the gap.", "At a charge of 0, it has 4 Fe at 2.51 Å, 4 Ir at 2.51 Å and 6 Ti at 2.95 Å, where Al had 4 Fe at 2.57 Å, 4 Ir at 2.57 Å and 6 Ti at 2.97 Å."], "on_the_method": {"known_error": "This sort of defect wasn't checked systematically, but donors' levels deeper than 0.1 eV were 0.3 eV from measured ones on average, and anion vacancies' 0.5 eV."}}, "run_times": {"this_property": ["Our DFT code, r²SCAN single point (4 atoms, 6×6×6 k-mesh): 3 s on 4 vCPUs (AMD EPYC).", "Our DFT code, HSE06 single point with band energies (4 atoms, 7×7×7 k-mesh, bands at 1 k-point): 18 s on 16 vCPUs (Intel Xeon).", "Our DFT code, r²SCAN single point with band energies (4 atoms, 7×7×7 k-mesh, bands at 4 k-points): 3 s on 4 vCPUs (AMD EPYC).", "Our DFT code, r²SCAN DFPT Γ-point phonons, permittivity and Born charges with their ground state (4 atoms, 9×9×9 k-mesh, 14×14×14 k-mesh for the density and further k-points of its own for the field's response): 46 s on 4 vCPUs (AMD EPYC).", "pydefect, finite-size charge corrections, 12 runs: 1 to 2 s each on 4 vCPUs (AMD EPYC), summing to 21 s.", "Its runs, timed or not, include those on the perfect crystal, and the semilocal search for the defect's structures."]}}